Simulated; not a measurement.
{"formula": "KLaP4O12", "space_group": "P2_1", "property": "electronic permittivity and Born charges", "method": {"name": "HSE06 perturbation theory, with the ions held, on the structure from r²SCAN", "program": "dft", "known_error": "In our tests of HSE06 on 19 crystals without moments, the electronic permittivity was typically 2% from the measured one, and at worst 35% too low."}, "notes": ["The indices and the reflectance, at normal incidence, hold well below the gap and above the vibrations, and the polarisability is by Clausius and Mossotti's relation. A single permittivity is a mean over directions, and the single index and the reflectance follow from the mean electronic permittivity. The principal indices are listed lowest first, and the birefringence is their spread.", "Tensors have x along a and y in the plane of a and b, and a Born tensor is that of the atom at its site's listed position, with a row for each direction of the field. An element's sites are numbered in the structure's order.", "The structure's stability wasn't tested in HSE06.", "The remaining notes are on the crystal's structure and ground state.", "The gap in r²SCAN is typically 20 to 30% too narrow, by our tests."], "structure": {"cell": {"a": 7.335, "b": 8.585, "c": 8.104, "beta": 92.06}, "sites": [["K", "2a", 0.2298, 0.0104, 0.2798], ["La", "2a", 0.2661, 0.693, 0.758], ["P", "2a", 0.0674, 0.0705, 0.899], ["P", "2a", 0.1236, 0.4397, 0.3954], ["P", "2a", 0.3969, 0.2686, 0.8922], ["P", "2a", 0.4979, 0.0457, 0.6195], ["O", "2a", 0.0413, 0.2869, 0.3491], ["O", "2a", 0.0468, 0.5727, 0.2724], ["O", "2a", 0.0582, 0.6045, 0.9649], ["O", "2a", 0.1091, 0.4982, 0.5672], ["O", "2a", 0.1855, 0.9311, 0.9248], ["O", "2a", 0.1873, 0.2224, 0.8641], ["O", "2a", 0.3326, 0.4323, 0.3467], ["O", "2a", 0.3299, 0.9481, 0.6113], ["O", "2a", 0.4186, 0.4266, 0.8206], ["O", "2a", 0.4556, 0.2387, 0.0676], ["O", "2a", 0.4708, 0.6475, 0.5258], ["O", "2a", 0.491, 0.6456, 0.2144]], "relaxed_in": "r²SCAN", "starting_structure": "a calculated one from the Materials Project"}, "values": {"electronic_permittivity": 2.49, "refractive_index": 1.58, "principal_refractive_indices": [1.571, 1.578, 1.588], "birefringence": 0.017, "reflectance_below_the_gap": 0.05, "electronic_polarisability_Å3_per_formula_unit": 20.2, "electronic_permittivity_tensor": [[2.5, 0, -0.01], [0, 2.47, 0], [-0.01, 0, 2.51]], "born_charges_e": [{"site": "K", "mean": 1.22, "tensor": [[1.26, -0.03, 0.02], [-0.1, 1.1, 0.03], [-0.03, -0.01, 1.29]]}, {"site": "La", "mean": 4.32, "tensor": [[4.2, 0.07, -0.34], [-0.42, 4.48, 0.07], [0, 0.21, 4.27]]}, {"site": "P1", "mean": 3.65, "tensor": [[3.87, 0.39, -0.14], [-0.05, 3.34, 0.32], [-0.2, 0.2, 3.73]]}, {"site": "P2", "mean": 3.62, "tensor": [[3.94, 0.01, 0.37], [0.37, 3.19, 0.26], [0.35, -0.15, 3.74]]}, {"site": "P3", "mean": 3.72, "tensor": [[3.54, -0.14, 0.41], [0.4, 3.9, 0.09], [-0.32, 0.24, 3.72]]}, {"site": "P4", "mean": 3.62, "tensor": [[3.75, -0.35, -0.43], [0.33, 3.37, 0.29], [-0.24, -0.05, 3.76]]}, {"site": "O1", "mean": -1.6, "tensor": [[-1.73, -0.54, -0.37], [-0.61, -1.9, -0.39], [-0.31, -0.22, -1.17]]}, {"site": "O2", "mean": -1.75, "tensor": [[-1.53, 0.37, -1.03], [0.22, -1.29, 0.61], [-0.84, 0.65, -2.42]]}, {"site": "O3", "mean": -1.75, "tensor": [[-1.94, -0.3, 0.91], [-0.39, -1.17, 0.46], [1.0, 0.42, -2.15]]}, {"site": "O4", "mean": -1.61, "tensor": [[-1.24, -0.16, -0.1], [-0.16, -1.35, -0.61], [-0.13, -0.7, -2.24]]}, {"site": "O5", "mean": -1.57, "tensor": [[-1.39, 0.44, 0.11], [0.58, -2.04, -0.22], [0.09, -0.23, -1.26]]}, {"site": "O6", "mean": -1.76, "tensor": [[-2.57, -1.09, 0], [-0.96, -1.77, 0.07], [0.08, 0.03, -0.93]]}, {"site": "O7", "mean": -1.75, "tensor": [[-3.06, -0.65, 0.13], [-0.55, -1.18, -0.13], [0.07, -0.11, -1.0]]}, {"site": "O8", "mean": -1.6, "tensor": [[-1.74, -0.64, 0.19], [-0.64, -1.82, 0.2], [0.12, 0.23, -1.25]]}, {"site": "O9", "mean": -1.62, "tensor": [[-1.14, 0.17, -0.07], [0.06, -2.48, 0.55], [0.01, 0.38, -1.25]]}, {"site": "O10", "mean": -1.68, "tensor": [[-1.59, 0.16, -0.78], [0, -1.14, 0.12], [-0.71, 0.27, -2.3]]}, {"site": "O11", "mean": -1.66, "tensor": [[-1.4, 0.14, 0.49], [0.29, -1.35, -0.51], [0.56, -0.63, -2.22]]}, {"site": "O12", "mean": -1.8, "tensor": [[-1.22, -0.57, 0.62], [-0.31, -1.89, 1.14], [0.5, 1.15, -2.3]]}]}, "ground_state": {"method": "r²SCAN", "program": "dft", "energy_above_hull_meV_per_atom": 0, "magnetic_order": "none"}, "run_times": {"this_property": ["HSE06 single point (36 atoms, 6 k-points): 13 s on 16 vCPUs (AMD EPYC).", "HSE06 DFPT permittivity and Born charges with their ground state (36 atoms, 6 k-points, further k-points of its own for the field's response): 5.0 min on 16 vCPUs (Intel Xeon).", "Together these used 84 vCPU-minutes."]}}